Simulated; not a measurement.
{"formula": "YNi2Si3", "space_group": "I4/mmm", "property": "Bader charges", "method": {"name": "r²SCAN, with Bader's analysis of the density", "program": "our DFT code", "known_error": "In our tests on over 100 crystals, our DFT code's and VASP's mean charges of an element differed by 0.01 e in the median, and by about 0.3 e at most, in perchlorates, where our DFT code's match a calculation with all the electrons."}, "notes": ["Sites are numbered by element in the order of the structure's list, and are given only where an element's atoms differ by 0.05 e or more.", "A Bader charge is not an oxidation state: in a salt it's usually smaller, and in an alloy it also counts how the atoms share the space.", "Our own script averages the atoms' charges, and gives any maximum of the density on a bond between two like atoms of a non-metal or metalloid to those atoms.", "Electrons between the atoms, as in an electride, count as an atom's unless the density has a maximum there."], "values": {"mean_charges_e": {"Y": 1.72, "Ni": -0.82, "Si": -0.03}, "charges_of_unlike_sites_e": {"Ni1": -0.58, "Ni2": -1.06, "Si1": -0.26, "Si2": 0.09}, "mean_basin_volumes_Å3": {"Y": 14.0, "Ni": 14.5, "Si": 15.7}}, "structure": {"cell": {"a": 3.898, "c": 23.714}, "sites": [["Y", "4e", 0, 0, 0.1501], ["Ni", "4d", 0, 0.5, 0.25], ["Ni", "4e", 0, 0, 0.402], ["Si", "4e", 0, 0, 0.3032], ["Si", "8g", 0, 0.5, 0.0499]], "relaxed_in": "r²SCAN", "starting_structure": "a calculated one from the Alexandria database"}, "ground_state": {"method": "r²SCAN", "program": "our DFT code", "energy_above_hull_meV_per_atom": 42, "magnetic_order": "none"}, "run_times": {"this_property": ["Our DFT code, r²SCAN single point with Bader charges (12 atoms, 675 k-points): 67 s on 4 vCPUs (AMD EPYC)."]}}